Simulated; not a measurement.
{"material": "amorphous SiO₂/largely crystalline HfO₂ with an oxide layer of 75% Al and 25% Gd", "family": "dipole layers between amorphous silica and largely crystalline hafnia", "design": {"dopant": "Al", "codopant": "Gd", "share": 25}, "added_cations_1e14_per_cm2": {"Al": 5.44, "Gd": 1.81}, "method": "Learned potentials made this structure. NEP89 quenched the two films, and PET-MAD relaxed them, and then, with every mass set to 25 u, melted the middle of the stack at 5000 K, held it at 3200 K for 4.5 ps, cooled it to 1400 K in 9 ps and then to 100 K, and relaxed it. r²SCAN in VASP at 420 eV (PAW, Γ point, dipole correction) then relaxed it for up to 12 steps, towards 0.12 eV/Å. Atoms tagged 0 stayed where the potentials put them, and those tagged 2 moved as one body. A threshold shift is the vacuum step of a blank, which is the same stack with a layer of HfO₂, less this stack's. The learned potential is poor for open 4f shells, so it melted Y in place of Gd, and only the DFT relaxation tells the two apart. There Gd is trivalent, with its 4f electrons held in the core, so their levels are left out of the gap. Our DFT code has no PAW file of Eu, Gd or Yb with 4f in the core, so VASP calculated these cells. The undoped ones are our DFT code's.", "check_against_measurements": "This method missed its check: for six elements, differences between mean shifts were 0.32 V off, where 0.25 was allowed and predicting no change gives 0.44. That supports a large change's direction, and not its size. The other quantities are unchecked. Measured with Al alone, in other stacks: +40 mV for each 10¹⁴/cm² (Suarez-Segovia et al., IEEE Electron Device Letters), and +0.12 V for 0.56 nm of its oxide (Zheng et al., IEEE Transactions on Electron Devices, 2022). Measured with Gd alone, in other stacks: about −0.35 V from a cap of unknown dose, though +0.11 V without the gate's silicon overlayer (Caraveo-Frescas et al., Applied Physics Letters, 2012).", "limits": "There is no silicon channel, gate metal or fixed charge, and the layer was put at the interface by hand. The potentials have no explicit long-range electrostatics. PET-MAD's energies favour large dipoles more than r²SCAN's do, so it probably exaggerates differences between layers. The slab's free faces can set its gap. The melt's height is fixed by an assumed volume for each oxide, which the added thickness mostly repeats.", "note": "This is one small glass. Its step scatters from glass to glass by 0.6 to 1.2 V, depending on the layer, so only the mean of many is a prediction. A state's shares are of its weight inside VASP's PAW spheres, and another division would give other shares.", "zero_of_the_shifts": "The blank only adds HfO₂ to HfO₂, which should shift nothing, yet its vacuum step lies 0.26 ± 0.05 V from that of the stack with no layer, for an unknown cause. So the zero of these shifts is unsure by about that much, and those from the blank were mostly more negative than the measured ones. This layer's mean shift is negative from the blank and positive from the stack with no layer, so the calculation doesn't show which way it moves a threshold.", "threshold_shift_of_all_cells_V": {"mean": -0.094, "standard_error": 0.076, "cells": 127, "mean_from_the_stack_with_no_layer": 0.171}, "r2SCAN": {"vacuum_step_hafnia_less_silica_eV": -1.093, "slab_gap_eV": 4.221, "highest_filled_state_shares": {"O": 0.95, "Si": 0.0, "Hf": 0.05, "Al": 0.0, "Gd": 0.0}, "lowest_empty_state_shares": {"O": 0.16, "Si": 0.0, "Hf": 0.81, "Al": 0.0, "Gd": 0.02}, "threshold_shift_V": -0.491, "largest_force_left_eV_per_angstrom": 0.064, "dopants": {"Al": {"effective_coordination_number": 4.12, "oxygen_bond_angstrom": 1.799, "share_of_its_oxygens_on_Si": 0.5, "share_of_its_oxygens_on_Hf": 0.5}, "Gd": {"effective_coordination_number": 5.45, "oxygen_bond_angstrom": 2.307, "share_of_its_oxygens_on_Si": 0.42, "share_of_its_oxygens_on_Hf": 0.5}}, "Si_O_Si_bridges": 39, "oxygens_on_one_Si": 18, "O_O_bonds": 0}, "structure_from_the_learned_potentials": {"cell_angstrom": [10.5, 10.5, 29.0], "elements": "O O Si O O O O Si O O O Si O O O Si O Si Si O O O O O O O Si O Si Si O O O Si O O Si O Si O Si O O O O Si O O Si O Si O O O O Si O O Si O O Si Si O O Si Si O Si Si O O O Hf O Hf O Hf Hf Hf Hf Hf O O O O O Hf O O O O O O O Hf O Hf O Hf O Hf O O Hf O Hf O Hf O O O Hf O O O O Hf O O O O O Hf O Hf Hf O O O Hf O Hf O O O O Hf O Hf O O O O Al Al Al O Gd O Al Gd O O O O O Al Al O O O O O", "tags": "01110110011110011111010011011001010100000110011000001100011110110000110111122212122222121112121122212221112212111122212212121121121111112222212111111111111111111111", "positions_angstrom": [[8.967, 6.445, 8.414], [2.037, 0.969, 12.078], [4.623, 6.574, 13.237], [5.037, 6.949, 9.796], [9.405, 0.626, 8.3], [8.038, 6.247, 13.461], [9.25, 4.816, 10.502], [9.169, 3.607, 6.545], [5.308, 5.463, 5.587], [7.181, 7.037, 19.957], [6.873, 8.964, 15.393], [7.777, 9.844, 14.339], [1.843, 7.606, 14.727], [7.286, 8.563, 8.178], [1.901, 3.538, 7.827], [10.186, 8.33, 17.004], [8.597, 0.186, 11.005], [2.053, 4.328, 9.209], [9.634, 0.032, 9.781], [2.804, 9.725, 10.088], [4.008, 9.13, 7.667], [3.616, 4.777, 9.443], [6.119, 5.39, 8.019], [0.86, 5.498, 9.088], [7.043, 0.071, 13.101], [8.513, 2.237, 12.877], [3.455, 10.267, 8.662], [5.592, 7.351, 12.22], [2.974, 10.225, 11.653], [6.698, 5.622, 6.467], [3.082, 10.198, 5.505], [0.286, 1.061, 10.337], [2.336, 0.606, 7.839], [7.719, 1.086, 12.012], [7.866, 4.524, 6.12], [4.389, 7.78, 14.443], [9.377, 0.523, 6.673], [7.292, 7.122, 6.112], [1.704, 3.716, 6.225], [3.676, 7.601, 5.371], [1.979, 0.696, 6.244], [4.425, 0.392, 11.83], [5.924, 9.39, 10.449], [3.804, 6.419, 7.551], [4.608, 0.813, 9.185], [6.171, 5.013, 17.272], [6.525, 1.555, 10.993], [8.884, 2.026, 6.221], [8.414, 7.812, 9.089], [9.402, 3.874, 8.13], [4.685, 5.792, 8.742], [0.396, 0.261, 6.096], [1.802, 3.203, 10.344], [3.438, 2.956, 14.318], [2.661, 4.949, 5.662], [9.754, 5.168, 9.035], [0.123, 4.007, 5.863], [0.713, 3.003, 12.574], [2.904, 8.705, 14.287], [6.772, 5.942, 16.042], [7.591, 7.414, 10.445], [7.172, 8.71, 6.544], [1.151, 2.063, 11.284], [4.876, 4.112, 16.62], [8.358, 9.813, 6.175], [4.127, 9.036, 6.05], [3.829, 6.07, 5.968], [2.122, 2.226, 5.668], [6.043, 7.798, 10.725], [5.421, 0.434, 10.569], [5.762, 9.239, 5.878], [9.613, 8.892, 9.494], [0.628, 6.973, 19.923], [8.787, 2.447, 14.975], [5.38, 6.289, 17.949], [3.825, 9.354, 22.094], [0.323, 5.473, 23.574], [2.072, 1.517, 23.197], [5.368, 7.754, 19.476], [7.32, 4.11, 22.104], [9.014, 3.358, 18.881], [2.073, 6.77, 23.202], [9.063, 5.52, 21.622], [7.325, 7.918, 23.629], [9.06, 0.269, 21.611], [0.322, 7.916, 23.624], [3.851, 8.553, 17.117], [0.322, 4.107, 22.099], [8.051, 0.574, 15.446], [0.383, 1.992, 15.056], [7.219, 9.798, 20.094], [5.575, 8.24, 21.813], [9.313, 5.397, 18.278], [2.072, 5.519, 21.618], [0.103, 6.517, 13.036], [2.031, 8.591, 19.193], [7.32, 2.665, 23.626], [7.322, 9.356, 22.094], [9.069, 2.994, 21.81], [9.112, 6.727, 19.709], [9.072, 8.24, 21.81], [0.321, 9.355, 22.095], [7.317, 0.223, 23.568], [0.324, 9.482, 20.024], [5.484, 7.742, 16.354], [2.47, 1.957, 16.916], [9.068, 1.519, 23.196], [5.571, 2.993, 21.812], [3.594, 0.07, 16.87], [5.574, 5.522, 21.62], [4.581, 1.642, 18.688], [2.885, 10.091, 15.077], [0.574, 1.193, 17.097], [9.616, 2.944, 16.954], [3.824, 0.22, 23.567], [2.074, 2.99, 21.807], [0.323, 2.663, 23.619], [9.094, 10.269, 19.398], [5.57, 0.27, 21.608], [3.823, 7.914, 23.624], [10.077, 1.476, 18.886], [2.073, 8.24, 21.81], [6.274, 8.81, 17.848], [5.574, 6.769, 23.207], [7.465, 2.61, 20.056], [3.559, 3.268, 17.992], [5.57, 1.516, 23.197], [9.12, 8.356, 18.321], [3.303, 6.916, 19.413], [0.314, 0.222, 23.567], [6.204, 1.152, 19.718], [3.522, 4.093, 19.809], [1.906, 5.431, 19.543], [9.022, 4.424, 14.825], [3.989, 9.258, 19.948], [0.196, 4.108, 19.977], [7.319, 5.473, 23.584], [9.071, 6.77, 23.206], [3.819, 2.662, 23.626], [3.823, 4.106, 22.101], [2.07, 0.267, 21.614], [1.909, 4.555, 17.695], [3.822, 5.472, 23.576], [7.572, 0.727, 18.157], [7.257, 5.116, 14.537], [6.875, 10.33, 16.804], [4.933, 3.65, 14.77], [5.385, 0.549, 16.34], [0.096, 5.156, 16.424], [9.694, 7.274, 15.817], [1.686, 2.991, 14.176], [9.569, 4.663, 12.502], [3.173, 6.096, 12.786], [1.916, 10.331, 18.076], [10.181, 9.937, 16.696], [1.34, 4.71, 14.615], [5.381, 5.295, 13.95], [9.342, 7.338, 13.997], [1.692, 6.197, 13.708], [9.023, 9.024, 13.81], [1.079, 7.719, 17.524], [2.782, 8.998, 12.681], [7.143, 4.058, 18.031], [6.723, 3.363, 14.776]]}, "structure_after_r2SCAN": {"cell_angstrom": [10.5, 10.5, 29.0], "elements": "O O Si O O O O Si O O O Si O O O Si O Si Si O O O O O O O Si O Si Si O O O Si O O Si O Si O Si O O O O Si O O Si O Si O O O O Si O O Si O O Si Si O O Si Si O Si Si O O O Hf O Hf O Hf Hf Hf Hf Hf O O O O O Hf O O O O O O O Hf O Hf O Hf O Hf O O Hf O Hf O Hf O O O Hf O O O O Hf O O O O O Hf O Hf Hf O O O Hf O Hf O O O O Hf O Hf O O O O Al Al Al O Gd O Al Gd O O O O O Al Al O O O O O", "tags": "01110110011110011111010011011001010100000110011000001100011110110000110111122212122222121112121122212221112212111122212212121121121111112222212111111111111111111111", "positions_angstrom": [[8.967, 6.445, 8.414], [2.027, 0.976, 12.046], [4.435, 6.55, 13.185], [5.031, 6.951, 9.781], [9.405, 0.626, 8.3], [7.833, 6.156, 13.417], [9.232, 4.799, 10.485], [9.169, 3.607, 6.545], [5.308, 5.463, 5.587], [6.877, 6.887, 19.875], [6.648, 8.867, 15.305], [7.583, 9.765, 14.295], [1.624, 7.551, 14.658], [7.286, 8.563, 8.178], [1.901, 3.538, 7.827], [9.888, 8.201, 16.95], [8.589, 0.212, 10.997], [2.05, 4.327, 9.212], [9.624, 0.025, 9.775], [2.79, 9.713, 10.072], [4.008, 9.13, 7.667], [3.617, 4.769, 9.438], [6.119, 5.39, 8.019], [0.86, 5.498, 9.088], [6.927, 0.014, 13.027], [8.378, 2.205, 12.909], [3.455, 10.267, 8.662], [5.467, 7.322, 12.211], [2.925, 10.206, 11.641], [6.698, 5.622, 6.467], [3.082, 10.198, 5.505], [0.297, 1.028, 10.3], [2.336, 0.606, 7.839], [7.653, 1.054, 11.998], [7.866, 4.524, 6.12], [4.176, 7.736, 14.404], [9.377, 0.523, 6.673], [7.292, 7.122, 6.112], [1.704, 3.716, 6.225], [3.676, 7.601, 5.371], [1.979, 0.696, 6.244], [4.39, 0.336, 11.832], [5.906, 9.372, 10.454], [3.804, 6.419, 7.551], [4.608, 0.813, 9.185], [5.915, 4.911, 17.224], [6.48, 1.544, 10.972], [8.884, 2.026, 6.221], [8.414, 7.812, 9.089], [9.402, 3.874, 8.13], [4.685, 5.792, 8.742], [0.396, 0.261, 6.096], [1.781, 3.211, 10.352], [3.195, 2.919, 14.328], [2.661, 4.949, 5.662], [9.754, 5.168, 9.035], [0.123, 4.007, 5.863], [0.577, 2.918, 12.528], [2.691, 8.661, 14.261], [6.536, 5.858, 16.014], [7.572, 7.417, 10.45], [7.172, 8.71, 6.544], [1.121, 2.045, 11.253], [4.628, 4.014, 16.56], [8.358, 9.813, 6.175], [4.127, 9.036, 6.05], [3.829, 6.07, 5.968], [2.122, 2.226, 5.668], [6.016, 7.782, 10.741], [5.39, 0.408, 10.574], [5.762, 9.239, 5.878], [9.607, 8.888, 9.5], [0.336, 6.768, 19.836], [8.527, 2.391, 15.01], [5.105, 6.187, 17.878], [3.524, 9.132, 21.988], [0.022, 5.25, 23.468], [1.771, 1.295, 23.091], [5.093, 7.633, 19.375], [7.019, 3.888, 21.998], [8.735, 3.19, 18.846], [1.772, 6.547, 23.096], [8.762, 5.298, 21.516], [7.024, 7.695, 23.522], [8.76, 0.047, 21.505], [0.022, 7.693, 23.518], [3.625, 8.416, 17.081], [0.022, 3.884, 21.993], [7.807, 0.495, 15.413], [0.149, 1.949, 15.044], [6.932, 9.626, 20.003], [5.275, 8.017, 21.707], [9.016, 5.23, 18.261], [1.771, 5.297, 21.512], [-0.102, 6.484, 12.961], [1.729, 8.413, 19.134], [7.019, 2.442, 23.52], [7.021, 9.133, 21.988], [8.768, 2.771, 21.704], [8.812, 6.584, 19.653], [8.771, 8.017, 21.704], [0.021, 9.132, 21.989], [7.016, 0.0, 23.462], [0.001, 9.268, 19.931], [5.255, 7.648, 16.289], [2.205, 1.794, 16.929], [8.767, 1.297, 23.09], [5.27, 2.771, 21.706], [3.357, -0.056, 16.906], [5.273, 5.299, 21.514], [4.307, 1.455, 18.593], [2.631, 10.013, 15.103], [0.312, 1.053, 17.064], [9.334, 2.782, 16.936], [3.523, -0.002, 23.461], [1.773, 2.768, 21.701], [0.022, 2.441, 23.513], [8.802, 10.099, 19.302], [5.269, 0.048, 21.502], [3.522, 7.692, 23.518], [9.784, 1.301, 18.838], [1.772, 8.018, 21.704], [6.032, 8.713, 17.76], [5.273, 6.546, 23.101], [7.149, 2.478, 19.992], [3.309, 3.136, 17.914], [5.27, 1.293, 23.091], [8.817, 8.177, 18.249], [3.002, 6.75, 19.332], [0.014, -0.0, 23.461], [5.912, 0.996, 19.656], [3.248, 3.904, 19.732], [1.641, 5.261, 19.472], [8.764, 4.357, 14.868], [3.684, 9.091, 19.86], [-0.066, 3.897, 19.884], [7.018, 5.251, 23.478], [8.77, 6.548, 23.1], [3.518, 2.44, 23.52], [3.522, 3.884, 21.995], [1.769, 0.045, 21.508], [1.694, 4.409, 17.619], [3.522, 5.25, 23.47], [7.27, 0.611, 18.109], [7.037, 5.053, 14.507], [6.613, 10.23, 16.726], [4.706, 3.603, 14.724], [5.109, 0.4, 16.247], [-0.138, 5.101, 16.407], [9.418, 7.182, 15.735], [1.454, 2.924, 14.156], [9.4, 4.55, 12.512], [2.982, 6.084, 12.716], [1.618, 10.136, 18.018], [9.865, 9.818, 16.698], [1.072, 4.659, 14.502], [5.159, 5.255, 13.916], [9.125, 7.268, 13.917], [1.485, 6.155, 13.627], [8.849, 8.963, 13.778], [0.776, 7.548, 17.454], [2.646, 8.99, 12.659], [6.869, 3.917, 17.963], [6.487, 3.302, 14.718]]}, "run_times": ["melt and quench of 2 cells with the learned potential PET-MAD, 64 runs (164 atoms): 2,095 to 5,584 s each on 4 vCPUs (AMD EPYC, Intel Xeon).", "r²SCAN relaxation in VASP, 128 runs (164 atoms): 663 to 18,390 s each on 16 vCPUs (AMD EPYC, Intel Xeon).", "HSE06 single point in VASP, 4 runs (164 atoms): 1,049 to 1,639 s each on 16 vCPUs (AMD EPYC, Intel Xeon)."]}